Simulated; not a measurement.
{"formula": "CaYMo2O8", "space_group": "I-4", "property": "band gap", "method": {"name": "HSE06, without phonons or spin–orbit coupling", "program": "dft", "known_error": "In our one test on a magnet of a 4d or 5d metal HSE06's gap was about 2 eV wider than the measured one, and in 44 magnetic insulators of 3d metals it missed by 0.7 eV on average."}, "notes": ["Those differ slightly, which adds to the error of any difference between the runs, and can by itself fail a check.", "Whether the gap is direct is judged in the zone of the magnetic cell, which is twice as large as the crystal's primitive cell and folds its bands.", "An atomic sphere holds only a third to three quarters of a 4d or 5d ion's spin.", "The remaining notes are on the crystal's structure and ground state.", "The gap in r²SCAN+U may be too narrow, but a U on Mo or W can also open a gap in a crystal that is really a metal.", "r²SCAN+U can choose the wrong magnetic order, or give one to a crystal that really has none.", "A U can give moments to a compound with one d electron that really has none, as it does the metal SrVO₃, and VO₂, whose ions really pair."], "caution": "Some of these results are doubtful; see the notes after them.", "values": {"band_gap_eV": 1.6, "gap_type": "indirect, but nearly direct", "least_direct_gap_eV": 1.62, "sizes_of_the_largest_moments_within_atomic_spheres_μB": {"Mo": 0.45}}, "structure": {"cell": {"a": 5.195, "c": 11.231}, "sites": [["Ca", "2a", 0, 0, 0], ["Y", "2c", 0, 0.5, 0.25], ["Mo", "2b", 0, 0, 0.5], ["Mo", "2d", 0, 0.5, 0.75], ["O", "8g", 0.1589, 0.2414, 0.4148], ["O", "8g", 0.1729, 0.7568, 0.8311]], "relaxed_in": "r²SCAN+U (U = 2.7 eV on Mo)", "starting_structure": "a calculated one from the Alexandria database"}, "ground_state": {"method": "r²SCAN+U", "program": "dft", "energy_above_hull_meV_per_atom": 28, "band_gap_eV": 1.25, "magnetic_order": "antiferromagnetic"}, "notes_on_the_results": {"notes": ["HSE06 can hold up moments and open a false gap in a compound of a 4d or 5d metal that is really a metal, as many ruthenates and molybdates are."]}, "run_times": {"this_property": ["HSE06 single point with band energies (24 atoms, 24 k-points, bands at 5 k-points, spin-polarised): 1.9 min on 16 vCPUs (AMD EPYC).", "PBEsol+U single point, 2 runs (24 atoms, 12 k-points, spin-polarised): 18 to 19 s each on 4 vCPUs (AMD EPYC).", "PBEsol+U search for the lowest filling of the orbitals (24 atoms, 12 k-points, spin-polarised, light settings): 81 s on 4 vCPUs (AMD EPYC).", "HSE06 single point with band energies (24 atoms, 24 k-points, bands at 5 k-points, spin-polarised): 7.4 min on 16 vCPUs (AMD EPYC).", "Together these used 2.6 vCPU-hours."]}}